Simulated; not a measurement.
{"formula": "BS2", "space_group": "P2_1/c", "property": "self-trapping of a carrier as a small polaron", "of": {"carrier": "hole"}, "method": {"name": "r²SCAN+rVV10 supercell at one k-point, searched from several distortions in PBEsol, with the carrier's self-interaction avoided by taking its energy from an orbital of the distorted, neutral cell and its forces from a run with a twentieth of it", "program": "VASP 6.6.1, with our DFT code for the permittivities", "known_error": "In 34 cases in oxides and halides, of which only three were free holes, it agreed with measurement on whether a carrier traps itself."}, "notes": ["A starting distortion around a single atom was calculated for S, and for no other element.", "Only a few of the crystal's bonds and sites were distorted, so a trap elsewhere isn't ruled out.", "The remaining notes are on the crystal's structure and ground state.", "The gap in r²SCAN+rVV10 is typically 20 to 30% too narrow, by our tests."], "values": {"trapping_energy_eV": 0.0}, "structure": {"cell": {"a": 6.806, "b": 10.544, "c": 7.683, "beta": 117.68}, "sites": [["B", "4e", 0.02, 0.1344, 0.2516], ["B", "4e", 0.1728, 0.6334, 0.7655], ["S", "4e", 0.0832, 0.1977, 0.759], ["S", "4e", 0.2451, 0.5857, 0.2753], ["S", "4e", 0.245, 0.0329, 0.2728], ["S", "4e", 0.3886, 0.7393, 0.7845]], "relaxed_in": "r²SCAN+rVV10", "starting_structure": "a calculated one from the Materials Cloud three-dimensional crystals database, as copied in the data set Massive Atomic Diversity"}, "ground_state": {"method": "r²SCAN+rVV10", "program": "our DFT code", "energy_above_hull_meV_per_atom": 0, "magnetic_order": "none"}, "notes_on_the_results": {"notes": ["The supercell has 72 atoms, and its images lie 10.5 Å apart. In that cell, at one mean-value k-point, away from Γ, VASP relaxed six starting distortions with PBEsol, in which none bound the hole, and then the likeliest of them with r²SCAN+rVV10. In r²SCAN+rVV10, at that k-point, the undistorted cell's highest filled orbital is 98% on S, counting only what lies within spheres about the atoms.", "No self-trapped hole was found. From the likeliest starting structure it spread too far to count as localised in both functionals, even when the forces that it exerts on the atoms were artificially increased. So the trapping energy is given as 0. A large polaron, wider than the cell, isn't ruled out."]}, "run_times": {"this_property": ["Our DFT code, r²SCAN single point (24 atoms, 24 k-points): 14 s on 4 vCPUs (AMD EPYC).", "Our DFT code, r²SCAN single point (24 atoms, 90 k-points): 12 s on 16 vCPUs (AMD EPYC).", "Our DFT code, r²SCAN single point with band energies, 3 runs (24 atoms, 24 k-points): from 9 s (bands at 43 k-points) to 16 s (bands at 73 k-points) on 16 vCPUs (AMD EPYC), summing to 35 s.", "Our DFT code, r²SCAN DFPT Γ-point phonons, permittivity and Born charges with their ground state (24 atoms, 32 k-points, further k-points of its own for the field's response): 64 s on 16 vCPUs (AMD EPYC).", "pydefect, finite-size charge corrections, 2 runs: 3 to 4 s each on 4 vCPUs (AMD EPYC)."]}}